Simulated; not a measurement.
{"formula": "Mg4Pt2GaAl", "space_group": "P-6m2", "property": "Bader charges", "method": {"name": "r²SCAN, with Bader's analysis of the density", "program": "our DFT code", "known_error": "In our tests on over 100 crystals, our DFT code's and VASP's mean charges of an element differed by 0.01 e in the median, and by about 0.3 e at most, in perchlorates, where our DFT code's match a calculation with all the electrons."}, "notes": ["Sites are numbered by element in the order of the structure's list, and are given only where an element's atoms differ by 0.05 e or more.", "A Bader charge is not an oxidation state: in a salt it's usually smaller, and in an alloy it also counts how the atoms share the space.", "Our own script averages the atoms' charges, and gives any maximum of the density on a bond between two like atoms of a non-metal or metalloid to those atoms.", "Electrons between the atoms, as in an electride, count as an atom's unless the density has a maximum there.", "The values leave out spin–orbit coupling."], "values": {"mean_charges_e": {"Mg": 1.54, "Pt": -3.83, "Ga": 0.0, "Al": 1.49}, "charges_of_unlike_sites_e": {"Pt1": -3.07, "Pt2": -4.59}, "mean_basin_volumes_Å3": {"Mg": 6.5, "Pt": 42.7, "Ga": 19.3, "Al": 10.9}}, "structure": {"cell": {"a": 4.354, "c": 8.624}, "sites": [["Mg", "2g", 0, 0, 0.332], ["Mg", "2h", "1/3", "2/3", 0.1676], ["Pt", "1a", 0, 0, 0], ["Pt", "1d", "1/3", "2/3", 0.5], ["Ga", "1e", "2/3", "1/3", 0], ["Al", "1f", "2/3", "1/3", 0.5]], "relaxed_in": "r²SCAN", "starting_structure": "a calculated one from the Open Quantum Materials Database"}, "ground_state": {"method": "r²SCAN", "program": "our DFT code", "energy_above_hull_meV_per_atom": 0, "magnetic_order": "none"}, "run_times": {"this_property": ["Our DFT code, r²SCAN single point with Bader charges (8 atoms, 726 k-points): 17 s on 4 vCPUs (AMD EPYC)."]}}